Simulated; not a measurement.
{"formula": "BaGdAgSe2S", "space_group": "Cmcm", "property": "band gap", "method": {"name": "HSE06, without phonons or spin–orbit coupling", "program": "dft", "known_error": "In our tests on 80 compounds of Cu or Ag, HSE06 missed the measured gap by 0.35 eV on average, and was usually too narrow."}, "notes": ["Whether the gap is direct is judged in the zone of the magnetic cell, which is twice as large as the crystal's primitive cell and folds its bands.", "HSE06 with spin–orbit coupling isn't set up here for magnets.", "The remaining notes are on the crystal's structure and ground state.", "r²SCAN+rVV10 can choose the wrong magnetic order, or give one to a crystal that really has none."], "structure": {"cell": {"a": 4.24, "b": 13.964, "c": 10.488}, "sites": [["Ag", "4c", 0, 0.4722, 0.25], ["Ba", "4c", 0, 0.741, 0.25], ["Gd", "4a", 0, 0, 0], ["Se", "8f", 0, 0.3603, 0.0507], ["S", "4c", 0, 0.0738, 0.25]], "relaxed_in": "r²SCAN+rVV10", "starting_structure": "a calculated one from the Open Quantum Materials Database"}, "values": {"band_gap_eV": 2.15, "gap_type": "indirect", "least_direct_gap_eV": 2.6, "band_gap_with_spin_orbit_eV": null}, "ground_state": {"method": "r²SCAN+rVV10", "program": "dft", "energy_above_hull_meV_per_atom": 0, "band_gap_eV": 1.69, "magnetic_order": "antiferromagnetic"}, "run_times": {"this_property": ["HSE06 single point with band energies (24 atoms, 12 k-points, bands at 6 k-points, spin-polarised): 95 s on 32 vCPUs (Intel Xeon).", "PBEsol+U single point (24 atoms, 4 k-points, spin-polarised): 27 s on 4 vCPUs (Intel Xeon).", "HSE06 single point (24 atoms, 12 k-points, spin-polarised): 72 s on 32 vCPUs (Intel Xeon).", "Together these used 91 vCPU-minutes."]}}